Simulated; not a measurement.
{"formula": "AgScNpSe4", "space_group": "Imma", "property": "orbital make-up of the electronic states", "method": {"name": "r²SCAN+rVV10, with Löwdin's projections of the states", "program": "our DFT code", "known_error": "In our tests on 61 crystals, our DFT code and VASP agreed within 0.05 eV on a centre and 1 point on a share nine times in ten, but another choice of orbitals often changes a share by 10 to 60% of itself, and typically moves a centre by 0.1 eV, or by 0.3 for an early metal's d and 0.7 for a metal's p."}, "notes": ["Our DFT code projects the states on free atoms' orbitals, made orthogonal by Löwdin's method, and our own script averages over energy, so counts and shares are approximate.", "A shell's centre is the mean energy of the middle 80% of its filled states, over all its element's atoms, and its marks are the means around their 10% and 90% points. Its count includes its share of the bonds, so a formally empty shell has one too.", "In reality the 5f states of Np are much changed by spin–orbit coupling and by correlation, which are left out, so their figures are only a rough guide.", "The shares of the highest filled and the lowest empty state are means over any states that are degenerate with them. Those within 0.3 eV can differ, since a flatter band nearby can outweigh that state.", "The rest of the states lies in shells that aren't named, such as most elements' outer s, or in no orbital, as between the atoms. Most metals' empty p shells aren't projected on, so their neighbours' counts and shares take in part of that weight.", "The d shells of Sc and Np are wide enough to take in part of the neighbours' states, so their weight in the filled states can be too high.", "These states are calculated without spin–orbit coupling, which would split Se 4p.", "The remaining notes are on the crystal's structure and ground state.", "A partly filled 5f shell has several states in r²SCAN, and a calculation can end in one that is up to 0.1 eV per atom above the lowest, with another gap and another ranking of the magnetic orders.", "The ground state's moments on neptunium are the spins alone, without the orbital moments that spin–orbit coupling brings. The real moments on neptunium, and their order, may be quite different, or they may vanish.", "r²SCAN puts the filled 5f levels of neptunium too high and the empty ones too low, so the real gap may be much wider than r²SCAN's.", "r²SCAN+rVV10 can choose the wrong magnetic order, or give one to a crystal that really has none."], "values": {"filled_shells": {"Ag 4d": {"electrons_per_atom": 9.8, "centre_eV": -2.97, "lower_mark_eV": -3.8, "upper_mark_eV": -1.1}, "Sc 3d": {"electrons_per_atom": 1.6, "centre_eV": null, "lower_mark_eV": null, "upper_mark_eV": -0.7}, "Np 6d": {"electrons_per_atom": 2.3, "centre_eV": null, "lower_mark_eV": null, "upper_mark_eV": -1.1}, "Np 5f": {"electrons_per_atom": 4.0, "centre_eV": -0.69, "lower_mark_eV": -1.7, "upper_mark_eV": -0.2}, "Se 4p": {"electrons_per_atom": 4.6, "centre_eV": -2.09, "lower_mark_eV": -3.8, "upper_mark_eV": -0.6}}, "shares_within_0.3_eV_of_the_valence_band_top_percent": {"Np 5f": 44, "Se 4p": 41, "Ag 4d": 9, "Sc 3d": 2, "Np 6d": 1, "the rest": 3}, "shares_within_0.3_eV_of_the_conduction_band_bottom_percent": {"Np 5f": 81, "Se 4p": 8, "Sc 3d": 6, "Np 6d": 2, "Ag 4d": 1, "the rest": 2}, "shares_of_the_highest_filled_state_percent": {"Se 4p": 49, "Np 5f": 38, "Ag 4d": 10, "Sc 3d": 1, "the rest": 2}, "shares_of_the_lowest_empty_state_percent": {"Np 5f": 87, "Sc 3d": 7, "Se 4p": 3, "the rest": 1}}, "structure": {"cell": {"a": 7.901, "b": 8.385, "c": 11.196}, "sites": [["Ag", "4e", 0, 0.25, 0.6461], ["Sc", "4c", 0.25, 0.25, 0.25], ["Np", "4a", 0, 0, 0], ["Se", "8h", 0, 0.0289, 0.2497], ["Se", "8i", 0.2412, 0.25, 0.0078]], "relaxed_in": "r²SCAN+rVV10", "starting_structure": "a calculated one from the Alexandria database"}, "ground_state": {"method": "r²SCAN+rVV10", "program": "our DFT code", "energy_above_hull_meV_per_atom": 32, "magnetic_order": "antiferromagnetic"}, "notes_on_the_results": {"notes": ["Part of Sc 3d lies far down, among the s bands, which pull its lower mark down to −7.8 eV, and can pull its centre too, which comes out at −2.10 eV, so neither is given as a value.", "Part of Np 6d lies far down, among the s bands, which pull its lower mark down to −12.2 eV, and can pull its centre too, which comes out at −3.74 eV, so neither is given as a value.", "Energies are from the valence-band top, and states are counted down to −12 eV, or −17 for Sc 3d, Np 6d and Se 4p. A shell may have gaps between its marks, so its centre is a mean and needn't be a level. Weight in a distant band can pull a mark far out, and the centre too."]}, "run_times": {"this_property": ["Our DFT code, r²SCAN+rVV10 single point with density of states (28 atoms, 48 k-points, 320-point k-mesh for the density of states, spin-polarised): 5.7 min on 16 vCPUs (Intel Xeon)."]}}